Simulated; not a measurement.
{"formula": "BiI3", "space_group": "R-3", "property": "an insulator's gap by self-consistent GW, with excitons in the screening", "method": {"name": "QSGW with the vertex, starting from the crystal as relaxed in r²SCAN+rVV10", "program": "VASP 6.6.1; our DFT code", "as_run": ["QSGW with the vertex, by VASP on top of our DFT code's G₀W₀, on the structure that r²SCAN+rVV10 relaxed in our DFT code, without spin–orbit coupling or phonons. Starting from HSE06, the levels and orbitals are iterated in both G and the screening, first plainly and then with the attraction between electrons and holes in the screening."], "by_quantity": ["band gap, least direct gap: QSGW with the vertex"], "in_general": "Quasiparticle self-consistent GW, with a vertex that adds the attraction between electrons and holes to its screening, and so removes most of plain QSGW's excess. A like method missed measured gaps by 0.3 eV on average over 101 crystals (Großmann and colleagues, 2025). Spin–orbit coupling and phonons, which both narrow gaps, are left out. Our DFT code calculates the first step and VASP the further cycles. Our own scripts extrapolate the first step in plane waves and k-points, add the cycles' change, corrected for their coarse mesh, and interpolate onto denser bands."}, "notes": ["QSGW with the vertex, by VASP on top of our DFT code's G₀W₀, on the structure that r²SCAN+rVV10 relaxed in our DFT code, without spin–orbit coupling or phonons. Starting from HSE06, the levels and orbitals are iterated in both G and the screening, first plainly and then with the attraction between electrons and holes in the screening.", "The attraction between electrons and holes makes the electrons screen more strongly, and that is what narrows the gap."], "caution": "Some of these results are doubtful; see the notes after them.", "values": {"band_gap_by_QSGW_with_the_vertex_in_eV": 3.64, "least_direct_gap_by_QSGW_with_the_vertex_in_eV": 3.66}, "structure": {"cell": {"a": 7.55, "c": 20.871}, "sites": [["Bi", "6c", 0, 0, 0.1666], ["I", "18f", 0.0033, 0.3353, 0.9198]], "relaxed_in": "r²SCAN+rVV10", "starting_structure": "a measured one from the Crystallography Open Database"}, "notes_on_the_results": {"notes": ["Band gap by QSGW with the vertex: 3.64 eV, indirect, from a point near k = (0.04, 0.06, 1.01) to the zone-boundary point k = (0, 0, 1.5). At their nearest, the two edges' k-points lie 0.17 Å⁻¹ apart. The least direct gap is 3.66 eV, at the zone-boundary point k = (0, 0, 1.5). Other k-points, in another valley or along a flat band, lie so near an edge in energy that whether the gap is direct is too close to tell. Taken at face value, the conduction band is 0.04 eV higher at a point near k = (0, 0, 0.5) than at the zone-boundary point k = (0, 0, 1.5). Here k is in the reciprocal axes of the conventional cell.", "Between the two edge states HSE06 gives a gap of 3.09 eV, one step of GW from it gives 3.66, QSGW gives 3.90 and QSGW with the vertex gives 3.64.", "Spin–orbit coupling narrows r²SCAN's gap by 1.23 eV, which isn't included."], "on_the_method": {"caveats": ["The vertex's step is from 4 k-points, with 26 filled bands and 96 empty ones. The numerical error is about ±0.23 eV, its largest part from interpolating between the mesh's k-points."], "uncertainty_of_the_calculation": {"band gap": "0.23 eV"}}}, "run_times": {"this_calculation": ["Our DFT code, G₀W₀@HSE06 quasiparticle energies with their ground state (8 atoms, 2×2×2 k-mesh, 846 bands, 100 eV screening cutoff): 61 s on 4 vCPUs (AMD EPYC).", "Our DFT code, G₀W₀@HSE06 quasiparticle energies with their ground state (8 atoms, 16 k-points, 846 bands, 100 eV screening cutoff): 26 s on 16 vCPUs (AMD EPYC).", "Our DFT code, G₀W₀@r²SCAN quasiparticle energies with their ground state, 3 runs (8 atoms, 1 k-point): from 7 s (846 bands, 100 eV screening cutoff) to 20 s (1,727 bands, 165 eV screening cutoff) on 4 vCPUs (AMD EPYC), summing to 38 s.", "Our DFT code, G₀W₀@r²SCAN quasiparticle energies with their ground state (8 atoms, 1 k-point, 3,343 bands, 260 eV screening cutoff): 40 s on 16 vCPUs (Intel Xeon).", "Our DFT code, r²SCAN+rVV10 single point with band energies (8 atoms, 3×3×3 k-mesh, bands at 2 k-points): 6 s on 4 vCPUs (AMD EPYC).", "Our DFT code, r²SCAN single point, 2 runs (8 atoms): 5 s (3×3×3 k-mesh) and 10 s (5×5×5 k-mesh) on 4 vCPUs (AMD EPYC).", "Our DFT code, r²SCAN single point with band energies, 4 runs (8 atoms, 3×3×3 k-mesh): from 5 s (bands at 4 k-points) to 12 s (bands at 52 k-points) on 4 vCPUs (AMD EPYC), summing to 37 s.", "Our DFT code, r²SCAN+SOC single point with band energies (8 atoms, 3×3×3 k-mesh, with a search for the band edges over many further k-points): 12 s on 16 vCPUs (AMD EPYC)."]}}